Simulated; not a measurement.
{"formula": "Ba8Ag5Au", "space_group": "I-4", "property": "electric field gradients and quadrupole couplings", "method": {"name": "r²SCAN", "program": "dft", "known_error": "These runs use's own PAW data, which differ from the ground state's."}, "notes": ["The gradients are for atoms at rest. Vzz is the tensor's principal value of largest size. A coupling is the size of eQVzz/h, for the isotope's tabulated quadrupole moment Q (Stone, IAEA, INDC(NDS)-0833, 2021). A site's number counts its element's sites in the structure's order.", "Spin–orbit coupling is left out, which can move the gradients at and beside Au. In our tests it moved some heavy elements' by next to nothing, and Bi's in Bi₂Se₃ by over half."], "caution": "Some of these results are doubtful; see the notes after them.", "structure": {"cell": {"a": 10.285, "c": 10.333}, "sites": [["Ba", "8g", 0.0625, 0.1917, 0.3108], ["Ba", "8g", 0.0625, 0.3149, 0.9403], ["Ag", "2a", 0, 0, 0], ["Ag", "8g", 0.1237, 0.25, 0.6261], ["Au", "2c", 0, 0.5, 0.25]], "relaxed_in": "r²SCAN", "starting_structure": "a calculated one from the Alexandria database"}, "values": {"sites": {"Ba1": {"Vzz_1e21_V_per_m2": -2.23, "asymmetry": 0.42, "isotope": "137Ba", "quadrupole_coupling_size_MHz": 12.7, "highest_NQR_line_MHz": 6.54}, "Ba2": {"Vzz_1e21_V_per_m2": -2.51, "asymmetry": 0.27, "isotope": "137Ba", "quadrupole_coupling_size_MHz": 14.3, "highest_NQR_line_MHz": 7.26}, "Ag1": {"Vzz_1e21_V_per_m2": -6.88, "asymmetry": 0.0}, "Ag2": {"Vzz_1e21_V_per_m2": -7.02, "asymmetry": 0.12}, "Au": {"Vzz_1e21_V_per_m2": -23.0, "asymmetry": 0.0, "Vzz_axis": "along c", "isotope": "197Au", "quadrupole_coupling_size_MHz": 304, "highest_NQR_line_MHz": 152}}}, "ground_state": {"method": "r²SCAN", "program": "dft", "energy_above_hull_meV_per_atom": 39, "magnetic_order": "none"}, "notes_on_the_results": {"notes": ["By Löwdin's projections in the DFT code, Au's d orbitals hold 9.71 electrons, and dxy + dx²−y² − (dxz + dyz)/2 − dz² is −0.02, with z along the axis of Vzz. These counts move charge from anions to cations, so they compare only between sites with like neighbours, and to about 0.03 electron. A positive imbalance makes Vzz more positive, but uneven p orbitals, which aren't counted, often outweigh it.", "The gradient at Au is less sure than the known error says. Those of linear gold(I) were 11 to 38% too small, and those of square-planar gold(III) up to 1.9 mm/s off, most of all where the measured one is near zero.", "At Ba1, Ba2, Ag1 and Ag2, a coarser mesh of k-points may change the gradient by up to a quarter, or by 0.04 × 10²¹ V/m² where it is small."]}, "run_times": {"this_property": ["r²SCAN single point with electric field gradients (14 atoms, 7×7×7 k-mesh): 83 s on 4 vCPUs (Intel Xeon).", "r²SCAN single point with electric field gradients on a coarser k-mesh as a check (14 atoms, 192 k-points): 80 s on 4 vCPUs (Intel Xeon).", "r²SCAN single point (14 atoms, 192 k-points): 49 s on 16 vCPUs (Intel Xeon).", "Together these used 24 vCPU-minutes."]}}